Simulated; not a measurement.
{"film": "amorphous Ga–Zn oxide (Ga:Zn = 5:1)", "defect": "an oxygen vacancy", "method": "Plane-wave PAW DFT in VASP 6.6.1, with the potentials In_d, Ga_d_GW, Zn, O and H, at 450 eV, in a periodic amorphous cell of about 72 metal atoms, made self-consistent at the one k-point (¼, ¼, ¼). Each run begins with a rough one in PBEsol, which in a charged cell gives a BRMIX warning, as it starts from neutral atoms. Every run is a single point at a structure that r²SCAN relaxed in our DFT code, in a cell that a learned potential had quenched. A defect's structure is a minimum from a search about one site. It needn't be the lowest there, nor its charge the stable one. The cell has one defect for about 100 O, and a uniform background cancels any charge. Its O are matched to the perfect film's by the least movement, which also names any vacant site, and a distance from the defect is from the nearest of that site and its H. r²SCAN and LAK are meta-GGAs, and HSE06 is a screened hybrid. A shift is a core electron's binding energy, as XPS sees it, less its element's mean in the perfect cell. An initial-state shift has no hole, and is that of the depth of r²SCAN's 1s level, for the metals too. A shift with the hole comes from the cost in total energy of taking an electron from one atom's O 1s, In 3d, Ga 2p or Zn 2p shell and out of the cell, while the valence electrons relax, without spin, and the atoms and the other core electrons are held. That cost less the 1s level's depth is set against its mean over eight O, or two atoms of that metal, drawn at random from the perfect cell, and the difference is added to the initial-state shift. A defect's cell is aligned with the perfect one on the levels of the half of the atoms that lie furthest from the defect. The atoms described are any hydroxyl's O, the nearest metal to any H on metal and, where electrons are trapped, the nearby metal or pair of metals whose spheres gain most s electrons in r²SCAN. Beside an H, those must also match the metals that hold the electrons in our DFT code. If that leaves no O or no metal, the most changed one is added, which is that within 4 Å whose 1s level the defect moves most, up or down. In, Ga and Zn count as bonded to O within 2.65, 2.35 and 2.5 Å, and to H within 2.45, 2.2 and 2.25, and H to O within 1.3.", "film's_making": "The film is modelled by 8 cubic, periodic and stoichiometric cells of 174 atoms, with no surface and no hydrogen of their own. A learned potential cooled each from a melt, at 10 K/ps from 1,900 to 700 K, at no pressure. r²SCAN relaxed the cells to zero pressure, though a cube keeps a shear stress of about 1 GPa, and aged them: it put a vacancy (neutral, and +2) or a proton at each O, or a hydride beside each metal atom, relaxed, undid that and relaxed again, and kept any form that was over 0.04 eV lower with no O–O or metal–metal bond. A wider search can still find lower ones. A sputtered or ALD film isn't made so, and its structure may differ.", "known_errors": "An initial-state shift can have the wrong sign beside a defect: in our first 450 or so defects, r²SCAN's hole added 0.4 to 1.0 eV at a hydroxyl, and took 0.3 to 1.0 eV from a metal with trapped electrons, 0.2 ± 0.1 from a hydride's metal and 0.1 ± 0.2 from an O beside a vacancy. Beside a charged defect that was alone, with no free carriers, the shifts would be roughly 0.2 eV higher for each positive charge and lower for each negative one, which can be 100% of them, and that isn't added. The few drawn atoms leave the zero of the shifts with a hole unsure by about 0.04 eV, or 8% of a shift of 0.5 eV. In five defects' cells, a cutoff of 600 eV or four k-points moved r²SCAN's shifts by at most 0.01 eV, or 2% of their mean size. Between gases, such shifts were within about 5% of those of PySCF with all electrons, though each metal had only two or three gases. No larger cell was tried, and no second code has repeated a film.", "lab_check": "Against hydroxyls' measured O 1s shifts in eight crystalline hydroxides and oxyhydroxides, r²SCAN's were 14% (0.16 eV) off on average, mostly too small, which passes our bar of 25%. LAK's and HSE06's were 12% off. In amorphous InGaZnO₄, ZnGa₂O₄ and ZnAl₂O₄, seven separations of O 1s from a metal's line, less the same in that metal's own oxide, were 92% (0.23 eV) off in r²SCAN, which misses that bar, though the sources themselves scatter by 0.1 to 0.3 eV. The shifts of metal–metal bonds in GaSe and InSe had the right sign and were 33% too small, but are too few for a test. No shift at a vacancy or a hydride was checked.", "series": "XPS shifts: oxygen vacancies in amorphous Ga–Zn oxide (Ga:Zn = 5:1)", "cell": {"name": "cell 4, site 165", "atoms_with_no_defect": "Ga60 Zn12 O102", "side_Å": 12.78, "film's_density_g/cm³": 5.2}, "charge": "0", "metals_about_the_vacant_site_in_the_perfect_film": "Ga3", "atoms_within_4_Å_of_the_defect_or_described_below,_by_their_numbers_in_this_cell,_xyz_in_Å": "the vacant site: 0.00 0.00 0.00; Ga 40: 0.14 -0.46 1.45; Ga 28: -1.26 1.04 0.09; Ga 43: 1.92 0.54 -0.80; O 159: 2.02 -0.24 1.07; O 94: 1.02 0.75 -2.42; O 162: 1.80 2.22 -0.07; O 89: -2.87 0.04 0.20; O 73: -1.39 2.06 -1.48; O 75: -0.88 -2.75 -0.43; O 95: 0.43 -2.19 2.00; O 110: -1.02 2.60 1.10; O 153: -0.51 0.29 3.19; O 82: 3.32 -0.59 -1.14; Ga 33: 0.64 -3.50 0.37; O 134: 1.53 -2.37 -2.28; Ga 0: -0.25 2.01 -3.04; Ga 32: -1.74 -2.51 -2.04; O 79: -2.50 -0.95 -2.61; Zn 66: 0.53 3.72 1.17; O 161: 2.46 -3.07 0.13; Zn 69: 3.21 1.04 2.08; Ga 5: -3.71 -0.23 -1.41; Ga 8: 3.39 -1.76 1.18", "atoms": [{"line": "O 1s of atom 159", "is": "the most changed O within 4 Å", "neighbours_(and_how_many_O_each_metal_has)": "Ga at 1.94 Å (3 O), Zn at 2.01 Å (4 O), Ga at 2.03 Å (4 O), Ga at 2.05 Å (5 O)", "from_the_defect_Å": 2.3, "in_the_perfect_film": "Ga at 1.82 Å (4 O), Zn at 1.91 Å (4 O), Ga at 1.92 Å (5 O)", "moved_from_there_Å": 0.63, "initial-state_shift_in_r²SCAN_eV": 0.29, "of_which_the_change_from_the_perfect_film_eV": 0.72, "shift_with_the_hole_eV": {"r²SCAN": -0.07, "LAK": -0.11, "HSE06": -0.07}}, {"line": "Ga 2p of atom 40", "is": "a metal with a share of the trapped electrons", "neighbours": "O at 1.84, 1.94 and 2.00 Å; nearest metal Ga at 2.46 Å", "from_the_defect_Å": 1.52, "in_the_perfect_film": "O at 1.82, 1.82, 1.84 and 1.89 Å; nearest metal Ga at 2.91 Å", "moved_from_there_Å": 0.36, "s_electrons_gained_in_r²SCAN": 0.11, "initial-state_shift_in_r²SCAN_eV": 0.29, "of_which_the_change_from_the_perfect_film_eV": 0.18, "shift_with_the_hole_eV": {"r²SCAN": -0.15, "LAK": -0.16, "HSE06": -0.17}}, {"line": "Ga 2p of atom 28", "is": "a metal with a share of the trapped electrons", "neighbours": "O at 1.87, 1.88 and 1.90 Å; nearest metal Ga at 2.46 Å", "from_the_defect_Å": 1.63, "in_the_perfect_film": "O at 1.82, 1.83, 1.84 and 1.86 Å; nearest metal Ga at 3.04 Å", "moved_from_there_Å": 0.27, "s_electrons_gained_in_r²SCAN": 0.07, "initial-state_shift_in_r²SCAN_eV": 0.09, "of_which_the_change_from_the_perfect_film_eV": 0.07, "shift_with_the_hole_eV": {"r²SCAN": -0.33, "LAK": -0.37, "HSE06": -0.35}}], "other_atoms_within_4_Å": {"columns": "the atom (and its neighbours), its distance from the defect in Å, its initial-state shift in r²SCAN, and the change in that from the perfect film, in eV", "rows": ["Ga 43 (4 O) 2.15 0.25 0.37", "O 94 (Ga3) 2.73 -0.15 0.07", "O 162 (Ga2Zn) 2.86 -0.27 -0.02", "O 89 (Ga2Zn) 2.88 -0.04 -0.27", "O 73 (Ga3) 2.89 -0.09 -0.07", "O 75 (Ga3) 2.92 -0.05 0.07", "O 95 (Ga3) 3.00 -0.14 -0.09", "O 110 (Ga2Zn) 3.01 -0.10 -0.19", "O 153 (Ga3) 3.24 0.59 -0.37", "O 82 (Ga3) 3.56 -0.40 -0.20", "Ga 33 (5 O) 3.58 0.08 0.05", "O 134 (Ga2) 3.63 -1.53 -0.03", "Ga 0 (5 O) 3.66 -0.28 0.04", "Ga 32 (4 O) 3.67 -0.02 -0.03", "O 79 (Ga2Zn) 3.73 -0.03 -0.03", "Zn 66 (4 O) 3.93 0.41 0.03", "O 161 (Ga3) 3.93 -0.21 0.06", "Zn 69 (4 O) 3.97 0.09 0.28", "Ga 5 (4 O) 3.98 -0.17 -0.14", "Ga 8 (5 O) 4.00 -0.16 0.23"]}, "initial-state_shifts_in_r²SCAN_of_the_cell's_101_O": {"mean_change_from_the_perfect_film_of_the_13_within_4_Å_eV": -0.03, "greatest_eV": {"here": 0.94, "at_the_same_sites_in_the_perfect_film": 0.96}, "number_over_+0.8_eV": {"here": 1, "at_the_same_sites_in_the_perfect_film": 2}}, "mean_seconds_for_one_hole_on_16_vCPUs,_with_the_last_two_starting_from_r²SCAN's_orbitals": {"the start in PBEsol": 315, "r²SCAN": 407, "LAK": 409, "HSE06": 3071}, "run_times": ["r²SCAN ground state, with core levels and field gradients, in VASP, 2 runs (173 to 174 atoms): 527 to 579 s each on 16 vCPUs (AMD EPYC, Intel Xeon).", "single points with a core hole in r²SCAN, then LAK, then HSE06, in VASP, 3 runs (173 atoms): 3,972 to 4,597 s each on 16 vCPUs (AMD EPYC, Intel Xeon).", "LAK ground state, with core levels and field gradients, in VASP (173 atoms): 780 s on 16 vCPUs (Intel Xeon).", "HSE06 ground state, with core levels and field gradients, in VASP (173 atoms): 3,255 s on 16 vCPUs (AMD EPYC)."]}